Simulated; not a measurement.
{"formula": "Ti13Nb3", "space_group": "Amm2", "property": "plasma frequency and Fermi velocity", "method": {"name": "r²SCAN", "program": "The DFT code and BoltzTraP2 26.3.1", "known_error": "In our tests on 28 metals, its plasma frequencies missed the measured ones by 13% in the median and were mostly too high, most of all in the magnets Fe and FeSn, at 1.7 and 2.6 times the measured."}, "notes": ["BoltzTraP2 interpolated the bands from 533 irreducible k-points. The sums over the Fermi surface are at 300 K, without spin–orbit coupling. The plasma frequency is Drude's, unscreened. All electrons are taken to have one mean free path λ, which isn't calculated. Correlations that make electrons heavier are left out.", "These are the figures of the magnetic order that is given, and can change much with that order.", "The remaining notes are on the crystal's structure and ground state.", "r²SCAN can give a metal moments that are too large, or that the real one lacks, and can choose the wrong order."], "caution": "The crystal's structure or ground state is in some doubt; see the notes after the results.", "structure": {"cell": {"a": 6.601, "b": 9.208, "c": 9.301}, "sites": [["Ti", "2a", 0, 0, -0.001], ["Ti", "2a", 0, 0, 0.4921], ["Ti", "2b", 0.5, 0, 0], ["Ti", "4c", 0.2545, 0, 0.7429], ["Ti", "4d", 0, 0.2522, 0.7274], ["Ti", "4e", 0.5, 0.2546, 0.7274], ["Ti", "8f", 0.2515, 0.2483, 0.9768], ["Nb", "2b", 0.5, 0, 0.4876], ["Nb", "4c", 0.2506, 0, 0.246]], "relaxed_in": "r²SCAN", "starting_structure": "a calculated one from the Alexandria database"}, "values": {"plasma_frequency_eV": 3.23, "rms_fermi_velocity_1e5_m_per_s": 2.42, "resistivity_times_mean_free_path_1e-16_ohm_m2": 12.2, "lowest_plasma_frequency_eV": 3.15, "highest_plasma_frequency_eV": 3.32, "resistivity_times_mean_free_path_along_best_axis_1e-16_ohm_m2": 11.7, "resistivity_times_mean_free_path_along_worst_axis_1e-16_ohm_m2": 12.6, "spin_polarisation_of_current_percent": 3}, "ground_state": {"method": "r²SCAN", "program": "dft", "energy_above_hull_meV_per_atom": 65, "magnetic_order": "ferrimagnetic", "kind_of_order_is_decided_in_this_method": false}, "notes_on_the_results": {"notes": ["The plasma frequency is 3.32 eV along a, 3.22 along c and 3.15 along b, with a root mean square of 3.23.", "The resistivity times λ is 11.7 × 10⁻¹⁶ Ω m² along a, 12.5 along c and 12.6 along b, with a harmonic mean of 12.2.", "The mean plasma frequency is 2.32 eV for the majority spin and 2.24 eV for the minority spin, which add in squares. In these sums the two spins have 0.64 and 0.56 states per eV and atom, with root-mean-square velocities of 2.38 and 2.46 × 10⁵ m/s. With one relaxation time, the current's spin polarisation is 3%, in favour of the majority spin.", "The remaining notes are on the crystal's structure and ground state.", "The magnetic order is undecided, since the lowest states are too close to rank with confidence.", "In its magnetic order, a distortion strains the crystal by up to 0.4% and shifts atoms by up to 0.03 Å, which is averaged out in the structure that is given."]}, "run_times": {"this_property": ["r²SCAN single point with band energies, 6 runs (16 atoms, 320 k-points, spin-polarised): from 73 s (bands at 78 k-points) to 3.6 min (bands at 320 k-points) on 16 vCPUs, summing to 15 min.", "BoltzTraP2, band interpolation and Boltzmann transport, 3 runs (16 atoms): from 6 s (45 bands, 78 irreducible k-points) to 11 s (47 bands, 533 irreducible k-points) on 4 vCPUs (Intel Xeon), summing to 24 s.", "Together these used 3.9 vCPU-hours."]}}